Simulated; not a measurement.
{"formula": "Cs3Y2I9", "space_group": "P6_3/mmc", "property": "band gap", "method": {"name": "HSE06, without phonons or spin–orbit coupling, but for the values that name the coupling", "program": "dft", "known_error": "In our tests on 150 semiconductors to which it gave 1 to 4 eV, HSE06 missed the measured gap by 0.3 eV on average, and was up to about 1 eV too narrow in ionic ones."}, "notes": ["The change that spin–orbit coupling makes to the gap is from HSE06 made self-consistent with it.", "HSE06's band edges weren't searched for again with the coupling, so its gap with that may really be narrower.", "In our tests on 16 gaps under 4 eV, HSE06 with the coupling was 0.2 eV narrower than measured on average, and it can be 1 eV narrower in an ionic crystal."], "caution": "The crystal's structure or ground state is in some doubt; see the notes after the results.", "values": {"band_gap_eV": 3.44, "gap_type": "direct", "valence_top_at": "Γ", "conduction_bottom_at": "Γ", "least_direct_gap_eV": 3.44, "band_gap_with_spin_orbit_eV": 3.23, "least_direct_gap_with_spin_orbit_eV": 3.23}, "structure": {"cell": {"a": 8.358, "c": 21.084}, "sites": [["Cs", "2b", 0, 0, 0.25], ["Cs", "4f", "1/3", "2/3", 0.0711], ["Y", "4f", "1/3", "2/3", 0.6549], ["I", "6h", 0.5006, 0.0012, 0.25], ["I", "12k", 0.1614, 0.3228, 0.5831]], "relaxed_in": "r²SCAN+rVV10", "starting_structure": "a measured one from the Crystallography Open Database"}, "ground_state": {"method": "r²SCAN+rVV10", "program": "dft", "energy_above_hull_meV_per_atom": 1, "band_gap_eV": 2.88, "band_gap_with_spin_orbit_eV": 2.7, "magnetic_order": "none"}, "notes_on_the_results": {"notes": ["The remaining notes are on the crystal's structure and ground state.", "The ground state's band edges weren't searched for again with spin–orbit coupling, so its gap with that may be too wide."]}, "run_times": {"this_property": ["HSE06 single point with band energies (28 atoms, 9 k-points, bands at 4 k-points): 44 s on 32 vCPUs (AMD EPYC).", "HSE06 single point (28 atoms, 4 k-points): 15 s on 32 vCPUs (AMD EPYC).", "HSE06+SOC single point (28 atoms, 4 k-points): 69 s on 32 vCPUs (AMD EPYC).", "Together these used 68 vCPU-minutes."]}}